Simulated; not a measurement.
{"formula": "TbFeO3", "space_group": "Pnma", "property": "infrared spectrum", "method": {"name": "PBEsol+U (U = 3.5 eV on Fe), from the harmonic vibrations at Γ and the Born charges", "program": "our DFT code", "known_error": "In our tests of r²SCAN on 200 measured infrared and Raman lines of 41 crystals, half of the frequencies were within 1.6% and nine in ten within 7%, soft ones worst, but no intensity was compared with a measurement; none of those tests used our PAW files with 4f in the core or was in PBEsol+U."}, "notes": ["By symmetry, the optical modes are 7Ag + 5B1g + 7B2g + 5B3g, seen in Raman spectra alone; 9B1u + 7B2u + 9B3u, seen in infrared spectra alone; and 8Au, seen in neither.", "The lines are at their harmonic, transverse frequencies. Stability away from Γ wasn't calculated. Only some are described one by one, mostly the strongest. Intensities are areas, averaged over directions and for a mole of the formula as it's written. A relative one has the largest as 100, and is null where symmetry forbids the line. Brackets give the direction of the field that is absorbed. Only the main shares of the kinetic energy are given. A line with no motion named may still stretch bonds.", "The remaining notes are on the crystal's structure and ground state.", "Tb is calculated as trivalent, with its 4f electrons held in the core, so their moment and levels are left out. Its PAW file is pslibrary's, regenerated with an added f projector that was set by agreement with VASP.", "In our tests on oxides, the gap in r²SCAN with a U missed measured ones by 0.5 eV on average, and was about as often too wide as too narrow.", "r²SCAN+U can choose the wrong magnetic order, or give one to a crystal that really has none."], "caution": "The crystal's structure or ground state is in some doubt; see the notes after the results.", "structure": {"cell": {"a": 5.609, "b": 7.638, "c": 5.297}, "sites": [["Tb", "4c", 0.068, 0.25, 0.4812], ["Fe", "4a", 0, 0, 0], ["O", "4c", 0.462, 0.25, 0.6097], ["O", "8d", 0.1967, 0.5566, 0.6942]], "relaxed_in": "r²SCAN+U (U = 2.5 eV on Fe)", "starting_structure": "a measured one from the Crystallography Open Database"}, "values": {"infrared_active_lines": 25, "strongest_line_cm-1": 309, "its_intensity_km_per_mol": 962, "total_intensity_km_per_mol": 5198, "highest_polar_longitudinal_frequency_cm-1": 618, "lines": [{"frequency_cm-1": 78, "symmetry": "Au", "relative_intensity": null, "raman_active": false, "kinetic_energy": "Tb 79%"}, {"frequency_cm-1": 234, "symmetry": "B3u (∥ a)", "relative_intensity": 49, "raman_active": false, "kinetic_energy": "O 55%, Fe 42%"}, {"frequency_cm-1": 244, "symmetry": "B1u (∥ c)", "relative_intensity": 62, "raman_active": false, "kinetic_energy": "Fe 65%, O 33%"}, {"frequency_cm-1": 256, "symmetry": "B2u (∥ b)", "relative_intensity": 42, "raman_active": false, "kinetic_energy": "Fe 70%, O 30%"}, {"frequency_cm-1": 309, "symmetry": "B3u (∥ a)", "relative_intensity": 100, "raman_active": false, "kinetic_energy": "Fe 52%, O 47%", "motion": "stretches Fe–O"}, {"frequency_cm-1": 349, "symmetry": "B2u (∥ b)", "relative_intensity": 68, "raman_active": false, "kinetic_energy": "O 87%", "motion": "stretches Fe–O"}, {"frequency_cm-1": 396, "symmetry": "B1u (∥ c)", "relative_intensity": 51, "raman_active": false, "kinetic_energy": "O 83%, Fe 15%", "motion": "stretches Fe–O"}, {"frequency_cm-1": 424, "symmetry": "B3u (∥ a)", "relative_intensity": 27, "raman_active": false, "kinetic_energy": "O 89%", "motion": "stretches Fe–O"}, {"frequency_cm-1": 519, "symmetry": "B2u (∥ b)", "relative_intensity": 25, "raman_active": false, "kinetic_energy": "O 97%", "motion": "stretches Fe–O"}, {"frequency_cm-1": 626, "symmetry": "B3g", "relative_intensity": null, "raman_active": true, "kinetic_energy": "O 100%", "motion": "stretches Fe–O"}], "all_absorbing_lines_cm-1": [100, 111, 158, 161, 174, 191, 234, 244, 256, 276, 288, 298, 309, 320, 332, 345, 349, 396, 424, 483, 498, 509, 519, 521, 538], "their_relative_intensities": [0, 0, 4, 22, 19, 0, 49, 62, 42, 16, 1, 5, 100, 1, 0, 16, 68, 51, 27, 1, 2, 16, 25, 0, 11]}, "ground_state": {"method": "r²SCAN+U", "program": "our DFT code", "energy_above_hull_meV_per_atom": 0, "magnetic_order_without_4f_moments": "antiferromagnetic"}, "notes_on_the_results": {"notes": ["Perturbation theory here doesn't take r²SCAN+U with spin, so the crystal was relaxed again in PBEsol+U, with a U of 3.5 eV on Fe. These results are for that crystal, and the structure that is given is the one from which it began. The new cell is 1.1% smaller, and its gap on the k-mesh is 2.04 eV.", "The Born charges, as means over directions and each element's atoms, are 3.89 for Tb, 4.07 for Fe and −2.66 for O.", "The remaining notes are on the crystal's structure and ground state.", "Learned potentials relaxed some other structures of this formula and put them higher, and DFT didn't calculate them, so one may still be lower."]}, "run_times": {"this_property": ["Our DFT code, PBEsol+U single point (20 atoms, 36 k-points, spin-polarised): 15 s on 4 vCPUs (AMD EPYC).", "Our DFT code, PBEsol+U single point (20 atoms, 180 k-points, spin-polarised): 20 s on 16 vCPUs (AMD EPYC).", "Our DFT code, PBEsol+U relaxation (20 atoms, 36 k-points, spin-polarised, 6 steps): 28 s on 16 vCPUs (AMD EPYC).", "Our DFT code, PBEsol+U single point with band energies, 2 runs (20 atoms, 180 k-points, spin-polarised): 27 s (bands at 5 k-points) and 31 s (bands at 102 k-points) on 16 vCPUs (AMD EPYC).", "Our DFT code, PBEsol+U DFPT Γ-point phonons, permittivity and Born charges with their ground state (20 atoms, 72 k-points, 288-point k-mesh for the field's response in a reduced basis, spin-polarised): 33 min on 16 vCPUs (AMD EPYC).", "Together these used 9.2 vCPU-hours."]}}